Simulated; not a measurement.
{"fragment": "Ni(EtCp)", "formula": "NiC7H9", "abbreviations": {"EtCp": "ethylcyclopentadienyl, C7H9"}, "face": "NiSi(010)", "about": "Part of a network of reactions for the thermal atomic layer deposition of NiSi on itself. The slab was cut from the crystal at rev-vdW-DF2's lattice (a = 5.156, b = 3.364, c = 5.600 Å), and is 6.7 Å thick, with its lowest 40% of atoms held and Ni and Si outermost. In rev-vdW-DF2 its surface energy is 16% above that of the lowest face that was tried, (111), at chemical potentials midway between those of the film's equilibria with its two neighbouring solids. In rev-vdW-DF2's tests of this slab with Cl, CO and an adatom, a finer k-mesh than the energies' moved an energy of adsorption by up to 0.01 eV (0.9%), a wider cell (where the site was the same) by 0.05 eV (3.9%), and more held layers by 0.03 eV (2.3%), where the percentages are of those energies' mean size. Large adsorbates in the wide cell also shift the top atoms sideways, by up to 0.5 Å, which those tests don't cover. ", "method": "Plane-wave PAW DFT. rev-vdW-DF2 made the structures and vibrations, from starts that learned potentials proposed, and r²SCAN+rVV10, optB88-vdW and RPBE are single points on those structures. optB88-vdW is close kin to rev-vdW-DF2, so their agreement shows little, and RPBE has no dispersion, so it binds large fragments too weakly. A star marks what is adsorbed. Each fragment is alone in its cell on a clean face, where a film that grows is crowded and rough. Energies are electronic, with no zero-point energy unless they say so. The slab is Ni40Si40, with its lowest 32 atoms held, in a cell of 1.16 nm² by 25 Å, with a dipole correction. Its k-mesh is 2×2 shifted for structures and 3×3 shifted for energies, which are extrapolated from a Gaussian smearing of 0.2 eV. Each energy had a search for lower electronic states. rev-vdW-DF2's also tested for a magnet, and the other methods have spin only where it found one. Free molecules and solids were relaxed in rev-vdW-DF2 too, in cells and meshes of their own, and each method has one cutoff for them and the slab. Atoms count as bonded within 1.22 times the sum of their covalent radii plus 0.1 Å, and hollows of different stacking aren't told apart. Wavenumbers are with the slab held still, so by the reduced mass the stretch of a bond to one of its atoms is too low, by up to about half where that atom is much the lighter.", "search": "The learned potential PET-MAD relaxed 112 starts, which were made by docking it at random sites. It then tried 96 changes to the lowest. Another learned potential relaxed 144 more starts. DFT relaxed 5 of the proposed structures.", "known_errors": ["Against 9 binding energies of H, O and small molecules on Ru, Rh and Ir, derived from measurements, the mean absolute error was 0.33 eV (29% of the mean size) in rev-vdW-DF2, 0.49 (43%) in r²SCAN+rVV10, 0.33 (29%) in optB88-vdW and 0.29 (25%) in RPBE. In rev-vdW-DF2, all of them were too strong. RPBE's error is mostly that of NH₃ and two alkanes, which it binds too weakly or not at all. In rev-vdW-DF2, 7 differences between them of over 0.2 eV (0.61 on average) were 25% off, and 100% had the right sign. So rev-vdW-DF2 missed our pass mark (0.2 eV and 25%, with differences under 50% off and 85% right in sign). Trends between faces are barely tested. No measured case had a halogen, a precursor or a large ligand, or was on Mo or a compound.", "In all 26 whole reactions that were checked against tabulated enthalpies (of metal halides, carbonyls and RuO₄), all four methods put the way from the gaseous precursor to the film too far uphill, by a mean 1.6 to 1.9 eV a molecule (47% to 57% of the mean size). Their spread doesn't show this error, and how it's shared among the steps is unknown.", "A random 75 early fragments were searched again, about three times as hard and from another seed. In rev-vdW-DF2 that found a state over 0.1 eV lower (3% of a mean formation energy) in 6 of them, by at most 0.8 eV. The larger ones among them had had about 50 to 65 starts on PET-MAD, where later ones have 112."], "first_starts_that_became_something_else_on_PET-MAD": {"Ni([CH3][CH2][C]1[CH]2[CH][CH][CH]12)*": 1}, "formation_energy_eV": {"reaction": "Ni(solid) + 7 CH4(g) → Ni(EtCp)* + 9.5 H2(g)", "rev-vdW-DF2": 5.01, "r²SCAN+rVV10": 5.62, "optB88-vdW": 5.11, "RPBE": 7.19, "range": "2.18 eV, 38% of their mean size (0.61 eV without RPBE)", "signs": "agree"}, "in_rev-vdW-DF2": {"bonded": "Ni to 3 Ni and 3 Si; C to 1 Ni (×2); C to 1 Si", "bonds_to_the_slab_Å": {"Ni1–Si(s)": [2.21, 2.25, 2.35], "Ni1–Ni(s)": [2.52, 2.61, 2.64], "C10–Ni(s)": [2.16], "C12–Ni(s)": [2.14], "C14–Si(s)": [1.94]}, "own_bonds_Å": {"C2–C6": 1.53, "Ni1–C9": 2.06, "C6–C9": 1.51, "C9–C10": 1.47, "C10–C12": 1.41, "C12–C14": 1.52, "Ni1–C16": 2.17, "C9–C16": 1.42, "C14–C16": 1.51}, "bader_charge_e": -0.87, "bader_charges_e": {"Ni1": -0.15, "C2": 0.03, "C6": 0.07, "C9": -0.08, "C10": -0.1, "C12": -0.13, "C14": -0.56, "C16": -0.13}, "work_function_eV": {"clean": 5.01, "with_it": 4.11}, "d_band_centre_of_the_bonded_atoms_when_clean_eV": -2.11, "largest_move_of_a_slab_atom_Å": 0.66, "poses_and_their_eV_above_it_on_the_structures_mesh": [["Ni to 3 Ni and 3 Si; C to 1 Ni (×2); C to 1 Si", 0.0], ["Ni to 3 Ni and 3 Si; C to 1 Ni (×2); C to 1 Si", 0.03], ["Ni to 4 Ni and 3 Si; C to 1 Ni (×2); C to 1 Si", 0.07], ["Ni to 3 Ni and 3 Si; C to 1 Ni (×2); C to 1 Si", 0.09], ["Ni to 4 Ni and 3 Si; C to 1 Ni; C to 1 Si", 0.12]], "structure_Å": "Ni1 0.00 0.00 0.50; C2 -1.25 1.53 3.40; H3 -1.55 1.88 2.40; H4 -1.29 2.39 4.08; H5 -1.99 0.79 3.74; C6 0.16 0.95 3.38; H7 0.89 1.72 3.08; H8 0.45 0.65 4.40; C9 0.37 -0.28 2.51; C10 1.68 -0.93 2.42; H11 2.59 -0.47 2.81; C12 1.51 -2.30 2.15; H13 2.23 -3.09 2.38; C14 0.03 -2.59 1.92; H15 -0.39 -3.42 2.50; C16 -0.61 -1.25 2.16; H17 -1.66 -1.18 2.47; Si(s) 1.22 0.01 -1.51; Ni(s) -0.56 -1.44 -1.60; Ni(s) -1.14 1.14 -1.58; Si(s) 0.28 2.17 -0.03; Si(s) -2.09 -0.44 -0.08; Ni(s) 2.13 -1.33 0.35; Si(s) 0.29 -2.90 0.02"}, "run_times": ["a search for a fragment's poses with the learned potential PET-MAD (97 atoms): 673 s on 16 vCPUs (Intel Xeon).", "relaxations with a learned potential, and not DFT (97 atoms): 28 s on one shared H100.", "rev-vdW-DF2 relaxation of a slab, 6 runs (80 to 97 atoms): 40 to 1,059 s each on 16 vCPUs (AMD EPYC, Intel Xeon).", "rev-vdW-DF2 single point on a slab, with a search for lower electronic states, 3 runs (80 to 97 atoms): 38 to 545 s each on 16 vCPUs (AMD EPYC, Intel Xeon).", "r²SCAN+rVV10 single point on a slab, with a search for lower electronic states, 2 runs (80 to 97 atoms): 210 to 477 s each on 16 vCPUs (AMD EPYC, Intel Xeon).", "optB88-vdW single point on a slab, with a search for lower electronic states, 2 runs (80 to 97 atoms): 35 to 69 s each on 16 vCPUs (AMD EPYC, Intel Xeon).", "RPBE single point on a slab, with a search for lower electronic states, 2 runs (80 to 97 atoms): 28 to 75 s each on 16 vCPUs (AMD EPYC, Intel Xeon).", "rev-vdW-DF2 force constants of an adsorbate by finite differences in the DFT code, 3 runs (97 atoms): 479 to 1,066 s each on 16 vCPUs (AMD EPYC)."]}